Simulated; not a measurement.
{"formula": "CrRu3Ir12", "space_group": "P4/mmm", "property": "Bader charges", "method": {"name": "r²SCAN, with Bader's analysis of the density", "program": "our DFT code", "known_error": "In our tests on over 100 crystals, our DFT code's and VASP's mean charges of an element differed by 0.01 e in the median, and by about 0.3 e at most, in perchlorates, where our DFT code's match a calculation with all the electrons."}, "notes": ["Sites are numbered by element in the order of the structure's list, and are given only where an element's atoms differ by 0.05 e or more.", "A Bader charge is not an oxidation state: in a salt it's usually smaller, and in an alloy it also counts how the atoms share the space.", "Our own script averages the atoms' charges, and gives any maximum of the density on a bond between two like atoms of a non-metal or metalloid to those atoms.", "Electrons between the atoms, as in an electride, count as an atom's unless the density has a maximum there.", "The values leave out spin–orbit coupling.", "The remaining notes are on the crystal's structure and ground state.", "r²SCAN puts the magnetic metals Cr, Fe and Co too low in energy beside many of their compounds, so one that has been made can seem unstable, most of all where that element is among its competing phases.", "r²SCAN can give a metal moments that are too large, or that the real one lacks, and can choose the wrong order."], "values": {"mean_charges_e": {"Cr": 1.14, "Ru": 0.37, "Ir": -0.19}, "charges_of_unlike_sites_e": {"Ir1": -0.36, "Ir2": -0.12, "Ir3": -0.13, "Ir4": -0.26, "Ir5": -0.12}, "mean_basin_volumes_Å3": {"Cr": 8.8, "Ru": 12.5, "Ir": 14.8}}, "structure": {"cell": {"a": 3.822, "c": 15.306}, "sites": [["Cr", "1a", 0, 0, 0], ["Ru", "1b", 0, 0, 0.5], ["Ru", "2g", 0, 0, 0.2495], ["Ir", "1c", 0.5, 0.5, 0], ["Ir", "1d", 0.5, 0.5, 0.5], ["Ir", "2h", 0.5, 0.5, 0.2498], ["Ir", "4i", 0, 0.5, 0.1248], ["Ir", "4i", 0, 0.5, 0.3747]], "relaxed_in": "r²SCAN", "starting_structure": "a calculated one from the Alexandria database"}, "ground_state": {"method": "r²SCAN", "program": "our DFT code", "energy_above_hull_meV_per_atom": 8, "magnetic_order": "ferromagnetic"}, "run_times": {"this_property": ["Our DFT code, r²SCAN single point with Bader charges (16 atoms, 1,152 k-points, spin-polarised): 99 s on 16 vCPUs (AMD EPYC)."]}}